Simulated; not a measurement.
{"series": "Ta through openings in monolayer 1H-MoSe₂", "what_changes": "the opening", "about": "These values are gathered from the members' own records, and the series may have further members that aren't given here. A pair of members is compared in the methods that have both. The methods disagree on it if two put it in opposite orders, each by more than any stated margin, and it's otherwise too close to tell if one is within that margin. Signs are counted likewise. A percentage is null where the mean size is within the margin. Agreement between methods doesn't show that they're right.", "quantities": [{"quantity": "the barrier for one neutral atom to pass through, from where it lands on the upper face (0 where it falls into the opening; a low one can hide a deep trap, as it leaves out the energy to get away), in eV", "methods_and_checks": ["Plane-wave PAW DFT in our DFT code, on a neutral, free-standing sheet. r²SCAN+rVV10 (in TaS₂ and NbS₂, rev-vdW-DF2) relaxed the minima and paths, which the learned potential PET-MAD-S 1.6 proposed, and the other functionals are single points at its structures. The barriers are unchecked, as we found no measured one for a metal's passage through a known opening. Against related measurements, mostly on supported sheets or bulk crystals, r²SCAN+rVV10 missed two of our marks. Taking a top under the free atom's energy plus 0.3 eV as passable, it gave 4 of 5 reported outcomes (3 of them inferred with DFT's help), but not the only one that was blocked, Au at bilayer silica. For K on graphene it gave a binding 46% (0.46 eV) stronger, and a height just over 7% lower, than those on graphite, against marks of 25% and 7%. It met our marks on 6 bond lengths in graphene's holes (1.2% off on average; 4 are EXAFS fits of N-doped carbon powders) and on adatoms' sites and magnetism (5 of 6 right, but not Co's site). The search can miss a lower path or minimum. A second one, with other random starts and twice the effort, moved 5 of 58 random cases' barriers by over 0.1 eV: one down by 0.4 eV (53%), and four up by 8 to 14%. Another learned potential led DFT to a barrier over 0.1 eV lower in 2 of 27 (by 4 to 5%), and to such a deeper minimum in 1 of 28 (by 7% of its binding). Cells about twice as large moved 10 barriers by 0.05 eV on average (1.5% of their mean, but 45% of the smallest), and their binding energies by up to 7%, though the cases that depend most on the k-mesh weren't among them. In 4 cases VASP, on the same structures, differed by up to 0.02 eV in the barrier (at most 8%) and up to 0.13 eV in the binding energy (29% of that one)."], "members": [{"member": "O in place of one Se of the upper face", "note": "A trap lies on the path, out of which the atom has to climb about 2.6 eV in r²SCAN+rVV10, more than the barrier from above. In r²SCAN+rVV10 the opening holds the atom 2.9 eV more tightly than the perfect sheet does, so getting away costs more than passing. At the landing from below the guest has pulled one of the sheet's atoms from its place, so the opening has changed.", "r²SCAN+rVV10": 0.85, "HSE06+rVV10": 1.13, "rev-vdW-DF2": 0.79, "RPBE": 0.5}, {"member": "no defect", "note": "A trap lies on the path, out of which the atom has to climb about 3.1 eV in r²SCAN+rVV10, more than the barrier from above. In r²SCAN+rVV10 the cell's moment is 5 μB at the upper landing and 3 at the top, so the barrier assumes that the spin changes freely on the way. The top is a crossing of two electronic states, and not a smooth saddle. Other functionals would put that crossing elsewhere, so their single points there are probably too low.", "r²SCAN+rVV10": 0.32, "HSE06+rVV10": 0.25, "rev-vdW-DF2": 0.21, "RPBE": 0.28}, {"member": "one Mo vacancy", "note": "From above the atom relaxes as far as it does from below, so no barrier was found on the way in. What holds it back is the depth of its minimum. In r²SCAN+rVV10 the opening holds the atom 12.2 eV more tightly than the perfect sheet does, so getting away costs more than passing.", "r²SCAN+rVV10": 0.0}, {"member": "one Se vacancy in the upper face", "note": "On the way from below the atom meets a trap, out of which it has to climb about 1.5 eV in r²SCAN+rVV10, more than the barrier from that side. A negative barrier means that those single points put the top's structure under the landing's, so that they show no barrier at that structure. In r²SCAN+rVV10 the cell's moment is 1 μB at the upper landing and 3 at the top, so the barrier assumes that the spin changes freely on the way. The path crosses the sheet about 3.4 Å from the defect's middle, and so beside the opening.", "r²SCAN+rVV10": 4.16, "HSE06+rVV10": 4.34, "rev-vdW-DF2": 4.49, "RPBE": 4.09}, {"member": "two Se vacancies, one in each face and as close as they can be", "note": "In r²SCAN+rVV10 the opening holds the atom 4.1 eV more tightly than the perfect sheet does, so getting away costs more than passing.", "r²SCAN+rVV10": 1.99, "HSE06+rVV10": 1.77, "rev-vdW-DF2": 2.04, "RPBE": 2.1}, {"member": "a vacancy of one Mo and three of its Se neighbours (cut from the upper face)", "note": "The lowest drop from below turned the rebuilt opening over, by moving one of its atoms across the sheet. The guest can pass without that, so the lower landing is taken instead as a minimum on the path, at about the same height, which has about the same energy in r²SCAN+rVV10 on the coarser k-mesh. A negative barrier means that those single points put the top's structure under the landing's, so that they show no barrier at that structure. In r²SCAN+rVV10 the opening holds the atom 6.9 eV more tightly than the perfect sheet does, so getting away costs more than passing.", "r²SCAN+rVV10": 0.08, "HSE06+rVV10": 0.14, "rev-vdW-DF2": 0.04, "RPBE": -0.01}, {"member": "two neighbouring empty Se columns", "note": "A trap lies on the path, out of which the atom has to climb about 0.8 eV in r²SCAN+rVV10, more than the barrier from above. In r²SCAN+rVV10 the opening holds the atom 5.2 eV more tightly than the perfect sheet does, so getting away costs more than passing.", "r²SCAN+rVV10": 0.44, "HSE06+rVV10": 0.37, "rev-vdW-DF2": 0.39, "RPBE": 0.52}]}, {"quantity": "the atom's binding energy in the deepest minimum that was found at the opening with the sheet's atoms in their places, from the free atom (positive where it binds), in eV", "methods_and_checks": ["Plane-wave PAW DFT in our DFT code, on a neutral, free-standing sheet. r²SCAN+rVV10 (in TaS₂ and NbS₂, rev-vdW-DF2) relaxed the minima and paths, which the learned potential PET-MAD-S 1.6 proposed, and the other functionals are single points at its structures. The barriers are unchecked, as we found no measured one for a metal's passage through a known opening. Against related measurements, mostly on supported sheets or bulk crystals, r²SCAN+rVV10 missed two of our marks. Taking a top under the free atom's energy plus 0.3 eV as passable, it gave 4 of 5 reported outcomes (3 of them inferred with DFT's help), but not the only one that was blocked, Au at bilayer silica. For K on graphene it gave a binding 46% (0.46 eV) stronger, and a height just over 7% lower, than those on graphite, against marks of 25% and 7%. It met our marks on 6 bond lengths in graphene's holes (1.2% off on average; 4 are EXAFS fits of N-doped carbon powders) and on adatoms' sites and magnetism (5 of 6 right, but not Co's site). The search can miss a lower path or minimum. A second one, with other random starts and twice the effort, moved 5 of 58 random cases' barriers by over 0.1 eV: one down by 0.4 eV (53%), and four up by 8 to 14%. Another learned potential led DFT to a barrier over 0.1 eV lower in 2 of 27 (by 4 to 5%), and to such a deeper minimum in 1 of 28 (by 7% of its binding). Cells about twice as large moved 10 barriers by 0.05 eV on average (1.5% of their mean, but 45% of the smallest), and their binding energies by up to 7%, though the cases that depend most on the k-mesh weren't among them. In 4 cases VASP, on the same structures, differed by up to 0.02 eV in the barrier (at most 8%) and up to 0.13 eV in the binding energy (29% of that one)."], "members": [{"member": "O in place of one Se of the upper face", "note": "In r²SCAN+rVV10 a minimum with an atom of the sheet out of its place lies 0.82 eV deeper. At the landing from below the guest has pulled one of the sheet's atoms from its place, so the opening has changed.", "r²SCAN+rVV10": 5.4, "HSE06+rVV10": 5.17, "rev-vdW-DF2": 5.37, "RPBE": 4.87}, {"member": "no defect", "note": "In r²SCAN+rVV10 a minimum with an atom of the sheet out of its place lies 1.03 eV deeper. In its deepest minimum the guest has opened a bond of the sheet, and pushed one Mo 1.6 Å from its site. That minimum still counts, as each atom keeps at least half of its bonds. The top is a crossing of two electronic states, and not a smooth saddle. Other functionals would put that crossing elsewhere, so their single points there are probably too low.", "r²SCAN+rVV10": 4.24, "HSE06+rVV10": 4.95, "rev-vdW-DF2": 4.04, "RPBE": 2.95}, {"member": "one Mo vacancy", "r²SCAN+rVV10": 14.7, "HSE06+rVV10": 15.27, "rev-vdW-DF2": 14.28, "RPBE": 13.34}, {"member": "one Se vacancy in the upper face", "note": "The path crosses the sheet about 3.4 Å from the defect's middle, and so beside the opening.", "r²SCAN+rVV10": 6.38, "HSE06+rVV10": 6.57, "rev-vdW-DF2": 6.34, "RPBE": 5.37}, {"member": "two Se vacancies, one in each face and as close as they can be", "r²SCAN+rVV10": 6.61, "HSE06+rVV10": 6.96, "rev-vdW-DF2": 6.54, "RPBE": 5.59}, {"member": "a vacancy of one Mo and three of its Se neighbours (cut from the upper face)", "note": "In its deepest minimum the guest has opened a bond of the sheet, and pushed one Se 1.8 Å from its site. That minimum still counts, as each atom keeps at least half of its bonds.", "r²SCAN+rVV10": 9.38, "HSE06+rVV10": 9.34, "rev-vdW-DF2": 9.23, "RPBE": 8.63}, {"member": "two neighbouring empty Se columns", "note": "In its deepest minimum the guest has taken the site of one Mo, which it has pushed 1.8 Å away. That minimum still counts, as that atom keeps at least half of its bonds.", "r²SCAN+rVV10": 7.72, "HSE06+rVV10": 7.88, "rev-vdW-DF2": 7.59, "RPBE": 6.64}]}]}